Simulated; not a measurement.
{"formula": "Rb5NaBi2", "space_group": "P6_3/mmc", "property": "Bader charges", "method": {"name": "r²SCAN+rVV10, with Bader's analysis of the density", "program": "our DFT code", "known_error": "In our tests on over 100 crystals, our DFT code's and VASP's mean charges of an element differed by 0.01 e in the median, and by about 0.3 e at most, in perchlorates, where our DFT code's match a calculation with all the electrons."}, "notes": ["A Bader charge is not an oxidation state: in a salt it's usually smaller, and in an alloy it also counts how the atoms share the space.", "Our own script averages the atoms' charges, and gives any maximum of the density on a bond between two like atoms of a non-metal or metalloid to those atoms.", "The values leave out spin–orbit coupling.", "The remaining notes are on the crystal's structure and ground state.", "Without spin–orbit coupling, the gap in r²SCAN+rVV10 of a compound of Pb, Bi or Po can be far wider than the real one, as it is in PbTe and Bi₂Te₃.", "With spin–orbit coupling a gap in r²SCAN+rVV10 is usually too narrow, so it needn't be nearer the real one than the gap without."], "values": {"mean_charges_e": {"Rb": 0.68, "Na": 0.68, "Bi": -2.03}, "mean_basin_volumes_Å3": {"Rb": 38.0, "Na": 16.0, "Bi": 91.8}}, "structure": {"cell": {"a": 6.448, "c": 22.158}, "sites": [["Rb", "2c", "1/3", "2/3", 0.25], ["Rb", "4e", 0, 0, 0.1268], ["Rb", "4f", "1/3", "2/3", 0.0524], ["Na", "2d", "1/3", "2/3", 0.75], ["Bi", "4f", "1/3", "2/3", 0.6167]], "relaxed_in": "r²SCAN+rVV10", "starting_structure": "a calculated one from the Alexandria database"}, "ground_state": {"method": "r²SCAN+rVV10", "program": "our DFT code", "energy_above_hull_meV_per_atom": 49, "magnetic_order": "none"}, "notes_on_the_results": {"notes": ["The basins leave out 2% of the cell, where the density is under 0.001 electrons per bohr³.", "The remaining notes are on the crystal's structure and ground state.", "Spin–orbit coupling takes the ground state's density of states at the Fermi level from 0.00 to 0.22 per eV per atom."]}, "run_times": {"this_property": ["Our DFT code, r²SCAN+rVV10 single point with Bader charges (16 atoms, 72 k-points): 68 s on 4 vCPUs (Intel Xeon)."]}}